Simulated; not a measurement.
{"formula": "Mg4ZnSe5", "space_group": "R3m", "property": "effective masses", "method": {"name": "r²SCAN+rVV10 without spin–orbit coupling or phonons, as the bare bands' conductivity masses, averaged over each edge's carriers at 300 K", "program": "The DFT code and BoltzTraP2 26.3.1", "known_error": "In our tests against HSE06 with spin–orbit coupling, r²SCAN's mean masses were 8% off for the electrons of 12 semiconductors and 13% off for the holes of nine, which were mostly too light."}, "notes": ["A carrier's mass is the harmonic mean over directions.", "The distance to the next band is the least at one k-point, among the states within 0.1 eV of the edge.", "Spin–orbit coupling splits a degenerate valence top, and can make the holes' density-of-states mass lighter.", "Values are capped at 50 mₑ. A heavier mass is only rough, and the interpolation's noise can make it far too light.", "The remaining notes are on the crystal's structure and ground state.", "The gap in r²SCAN+rVV10 is typically 20 to 30% too narrow, by our tests."], "structure": {"cell": {"a": 4.146, "c": 50.948}, "sites": [["Mg", "3a", 0, 0, 0], ["Mg", "3a", 0, 0, 0.1979], ["Mg", "3a", 0, 0, 0.4011], ["Mg", "3a", 0, 0, 0.5989], ["Zn", "3a", 0, 0, 0.7994], ["Se", "3a", 0, 0, 0.1475], ["Se", "3a", 0, 0, 0.3508], ["Se", "3a", 0, 0, 0.5486], ["Se", "3a", 0, 0, 0.7514], ["Se", "3a", 0, 0, 0.9497]], "relaxed_in": "r²SCAN+rVV10", "starting_structure": "a calculated one from the Alexandria database"}, "values": {"electron_mass_mₑ": 0.21, "electron_masses_by_direction_mₑ": {"in the ab plane": 0.17, "along c": 0.36}, "electron_density_of_states_mass_mₑ": 0.21, "effective_density_of_conduction_states_at_300_K_per_cm3": 2.4e+18, "conduction_bottom_at": "Γ", "distance_to_the_next_conduction_band_eV": 0.99, "hole_mass_mₑ": 1.3, "hole_masses_by_direction_mₑ": {"in the ab plane": 0.89, "along c": "over 50"}, "hole_density_of_states_mass_mₑ": 2.6, "effective_density_of_valence_states_at_300_K_per_cm3": 1.1e+20, "valence_top_at": "Γ", "distance_to_the_next_valence_band_eV": 0.0}, "ground_state": {"method": "r²SCAN+rVV10", "program": "dft", "energy_above_hull_meV_per_atom": 30, "magnetic_order": "none"}, "notes_on_the_results": {"notes": ["Holes, whose edge lies at Γ: 0.89 mₑ in the ab plane and over 94 along c, with a harmonic mean of 1.33. Their density-of-states mass, with all bands and valleys, is 2.61 mₑ. Two bands meet at the edge."]}, "run_times": {"this_property": ["r²SCAN+rVV10 single point with band energies (10 atoms, 49 k-points, bands at 28 k-points): 21 s on 4 vCPUs (AMD EPYC).", "r²SCAN+rVV10 single point with band energies, 5 runs (10 atoms, 49 k-points): from 13 s (bands at 121 k-points) to 49 s (bands at 320 k-points) on 16 vCPUs (AMD EPYC), summing to 2.6 min.", "BoltzTraP2, band interpolation and Boltzmann transport (10 atoms, 8 bands, 410 irreducible k-points): 8 s on 4 vCPUs (AMD EPYC).", "Together these used 43 vCPU-minutes."]}}